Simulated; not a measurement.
{"formula": "Cs4HI2Br", "space_group": "P2/m", "property": "electric field gradients and quadrupole couplings", "method": {"name": "r²SCAN+rVV10", "program": "dft", "known_error": "In our tests on 74 crystals, 83 quadrupole couplings of various elements lay typically 10% from the measured ones, and within 25% four times in five, though small ones can be far off."}, "notes": ["The gradients are for atoms at rest. Vzz is the tensor's principal value of largest size. A coupling is the size of eQVzz/h, for the isotope's tabulated quadrupole moment Q (Stone, IAEA, INDC(NDS)-0833, 2021). A site's number counts its element's sites in the structure's order.", "Spin–orbit coupling is left out, which can move the gradients at and beside I. In our tests it moved some heavy elements' by next to nothing, and Bi's in Bi₂Se₃ by over half.", "Our tests had no ²H.", "The remaining notes are on the crystal's structure and ground state.", "The gap in r²SCAN+rVV10 is typically 20 to 30% too narrow, by our tests."], "caution": "Some of these results are doubtful; see the notes after them.", "values": {"sites": {"Cs1": {"Vzz_1e21_V_per_m2": 1.31, "asymmetry": 0.34, "isotope": "133Cs", "quadrupole_coupling_size_MHz": 0.109, "highest_NQR_line_MHz": 0.023}, "Cs2": {"Vzz_1e21_V_per_m2": -1.62, "asymmetry": 0.81, "isotope": "133Cs", "quadrupole_coupling_size_MHz": 0.134, "highest_NQR_line_MHz": 0.027}, "H": {"Vzz_1e21_V_per_m2": -0.013, "asymmetry": 0.26, "isotope": "2H", "quadrupole_coupling_size_MHz": 0.0009, "highest_NQR_line_MHz": 0.0007}, "I1": {"Vzz_1e21_V_per_m2": 2.99, "asymmetry": 0.46, "isotope": "127I", "quadrupole_coupling_size_MHz": 49.7, "highest_NQR_line_MHz": 14.3}, "I2": {"Vzz_1e21_V_per_m2": 2.9, "asymmetry": 0.61, "isotope": "127I", "quadrupole_coupling_size_MHz": 48.2, "highest_NQR_line_MHz": 13.6}, "Br": {"Vzz_1e21_V_per_m2": -1.35, "asymmetry": 0.52, "Vzz_axis": "at 53° to its shortest bond (to Cs)", "isotope": "79Br", "quadrupole_coupling_size_MHz": 10.1, "highest_NQR_line_MHz": 5.26}}}, "structure": {"cell": {"a": 8.895, "b": 5.139, "c": 8.941, "beta": 109.24}, "sites": [["Cs", "2m", 0.2446, 0, 0.7797], ["Cs", "2n", 0.2274, 0.5, 0.2157], ["H", "1a", 0, 0, 0], ["I", "1f", 0, 0.5, 0.5], ["I", "1g", 0.5, 0, 0.5], ["Br", "1e", 0.5, 0.5, 0]], "relaxed_in": "r²SCAN+rVV10", "starting_structure": "a calculated one from the Alexandria database"}, "ground_state": {"method": "r²SCAN+rVV10", "program": "dft", "energy_above_hull_meV_per_atom": 61, "magnetic_order": "none"}, "notes_on_the_results": {"notes": ["By Löwdin's projections, Br's p orbital along the axis of Vzz holds 1.82 electrons, and the two across it 1.80 each on average. These counts move charge from anions to cations, so they compare only between sites with like neighbours, and to about 0.03 electron. In our tests an imbalance of under 0.2 electron followed the gradient poorly.", "Where the asymmetry is near 1, Vzz's sign and axis say little."]}, "run_times": {"this_property": ["r²SCAN+rVV10 single point with electric field gradients (8 atoms, 120 k-points): 33 s on 4 vCPUs (Intel Xeon).", "r²SCAN+rVV10 single point (8 atoms, 120 k-points): 55 s on 4 vCPUs (Intel Xeon).", "Together these used 5.9 vCPU-minutes."]}}